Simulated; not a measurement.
{"formula": "Ni2RhS4", "space_group": "Imma", "property": "relaxed structure and formation energy", "method": {"name": "r²SCAN", "program": "dft", "known_error": "On magnetic metals in our tests, it missed measured formation enthalpies by 0.08 eV per atom and volumes by 2% on average. Its competing phases and elements may have used any of our builds. Put on one zero, their energies agreed within 0.13 meV per atom in nine of ten, but about one magnetic run in fifty ended in another state."}, "notes": ["A learned potential took the relaxation's first steps, and DFT finished it. No distortion of lower symmetry was looked for, except any that an order of spins or orbitals brings, so the crystal may be unstable against one.", "The hull is built from a list of measured and predicted phases of these elements, in the same method. Most of those were relaxed by a learned potential and then loosely by DFT, which in a few left the potential's cell as it was.", "In our tests the cohesive energies of 22 transition metals missed by 0.4 eV per atom on average, and a compound carries its elements' errors in proportion.", "The states at the Fermi level are averaged over about 0.1 eV.", "A label such as Ni1 counts that element's sites, in the structure's order.", "The formation energy is relative to ferromagnetic fcc Ni, fcc Rh and orthorhombic S₈.", "Our list of phases has no other structure of this formula, so none was compared.", "The relaxed crystal is itself among the listed phases, one from the Materials Project.", "Without a U, r²SCAN can turn an insulating sulfide or selenide with moments into a metal, as r²SCAN did GaV₄S₈ in our tests, though most such metals had no gap in HSE06 either."], "caution": "Some of these results are doubtful; see the notes after them.", "values": {"formation_energy_eV_per_atom": -0.539, "energy_above_hull_meV_per_atom": 0, "cohesive_energy_eV_per_atom": 4.33, "band_gap_eV": 0.0, "states_at_fermi_level_per_eV_per_atom": 0.51, "unenhanced_sommerfeld_coefficient_mJ_per_K2_per_mol_of_atoms": 1.19, "density_g_per_cm3": 5.32, "volume_Å3_per_atom": 15.53, "magnetic_order": "ferrimagnetic", "kind_of_order_is_decided_in_this_method": false, "net_moment_μB_per_formula_unit": 0.27, "dimensions_of_bonding": 3, "is_polar": false, "nearest_neighbours_Å": {"Ni–S": 2.17, "Rh–S": 2.34}, "neighbours": {"Ni1": "6 S (2 at 2.28 and 4 at 2.31 Å) [NiS₆ octahedron, angles 87 to 93°]", "Ni2": "4 S (2 at 2.17 and 2 at 2.18 Å) [NiS₄ tetrahedron]", "Rh": "6 S (4 at 2.34 and 2 at 2.36 Å) [RhS₆ octahedron, angles 86 to 94°]", "S1": "3 Ni (1 at 2.18 and 2 at 2.31 Å) and 1 Rh at 2.36 Å", "S2": "2 Ni at 2.17 and 2.28 Å and 2 Rh at 2.34 Å"}, "shortest_distances_of_other_pairs_Å": {"Ni–Ni": 3.36, "Ni–Rh": 3.37, "Rh–Rh": 3.39}, "lowest_mixture_of_other_formulas": [{"formula": "Ni3Rh3S8", "space_group": "R-3m", "share_of_atoms": 0.667, "formation_energy_eV_per_atom": -0.564, "structure_is_from": "Alexandria"}, {"formula": "Ni3S4", "space_group": "Fd-3m", "share_of_atoms": 0.333, "formation_energy_eV_per_atom": -0.484, "structure_is_from": "the Materials Project"}], "energy_above_that_mixture_meV_per_atom": -2}, "structure": {"cell": {"a": 6.721, "b": 6.784, "c": 9.537}, "sites": [["Ni", "4c", 0.25, 0.25, 0.25], ["Ni", "4e", 0, 0.25, 0.6252], ["Rh", "4a", 0, 0, 0], ["S", "8h", 0, 0.0159, 0.2471], ["S", "8i", 0.2404, 0.25, 0.0108]], "relaxed_in": "r²SCAN", "before_relaxation": {"source": "a calculated one from the Materials Project", "space_group": "Imma", "cell": {"a": 6.713, "b": 6.775, "c": 9.532}, "sites": [["Ni", "4c", 0.25, 0.25, 0.25], ["Ni", "4e", 0, 0.25, 0.6254], ["Rh", "4a", 0, 0, 0], ["S", "8h", 0, 0.0161, 0.247], ["S", "8i", 0.2406, 0.25, 0.0108]]}}, "notes_on_the_results": {"notes": ["Another order lies about as low in the rougher runs, and the net moment is small, so the kind of order isn't decided.", "Through its 6 S, Ni1 shares edges with 2 Ni and 4 Rh, and corners with 6 Ni (Ni–S–Ni 124 to 125°). Through its 4 S, Ni2 shares corners with 6 Ni (Ni–S–Ni 124 to 125°) and 6 Rh. Through its 6 S, Rh shares edges with 4 Ni and 2 Rh, and corners with 6 Ni.", "DFT often gives a metal weak moments that the real one lacks, so this one's may not be real."]}, "run_times": {"relaxation_and_ground_state": ["The learned potential PET-OMat, first guess at the structure, which DFT may not use (14 atoms): 18 s on 4 vCPUs (Intel Xeon).", "r²SCAN single point, 2 runs (14 atoms): 12 s (192 k-points, light settings) and 20 s (48 k-points, spin-polarised) on 4 vCPUs (AMD EPYC).", "r²SCAN single point, 14 runs: from 9 s (14 atoms, 192 k-points, spin-polarised, light settings) to 96 s (28 atoms, 96 k-points, spin-polarised, light settings) on 16 vCPUs (AMD EPYC), summing to 6.9 min.", "r²SCAN relaxation, 2 runs (14 atoms, 192 k-points, spin-polarised, 7 steps): 26 to 27 s each on 16 vCPUs (AMD EPYC).", "r²SCAN single point (28 atoms, 96 k-points, spin-polarised, light settings): 3.9 min on 16 vCPUs (AMD EPYC).", "r²SCAN single point with band energies (14 atoms, 432 k-points, bands at 176 k-points, spin-polarised): 36 s on 16 vCPUs (AMD EPYC).", "Together these used 3.3 vCPU-hours."]}}